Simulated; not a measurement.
{"formula": "V2O(PO4)", "space_group": "I4_1/amd", "property": "magnetic ground state among collinear orders", "method": {"name": "r²SCAN", "program": "dft", "known_error": "On oxides and halides that come out as metals without a U in our tests, it told rightly whether a magnet has a net moment or is an antiferromagnet in 25 of 44, and gave moments to 32 of 38 that have no magnetic order. Its competing phases and elements may have used one too. Put on one zero, their energies agreed within 0.13 meV per atom in nine of ten, but about one magnetic run in fifty ended in another state."}, "notes": ["The moments are spins alone, and a site's is that within a sphere whose radius is about 0.4 of its atom's shortest bond.", "The polarisation is averaged over about 0.1 eV.", "Without a U, r²SCAN can turn an insulating oxide or halide with moments into a metal.", "r²SCAN can give a metal moments that are too large, or that the real one lacks, and can choose the wrong order."], "caution": "Some of these results are doubtful; see the notes after them.", "values": {"magnetic_order": "ferromagnetic", "kind_of_order_is_decided_in_this_method": true, "net_moment_μB_per_formula_unit": 5.0, "magnetisation_T": 0.65, "site_moments_μB": {"V": 1.91}, "spin_polarisation_at_fermi_level_percent": 100, "whole_band_gap_of_the_insulating_spin_eV": 3.83, "list_of_orders": [{"order": "parallel spins", "energy_meV_per_magnetic_atom": 0}, {"order": "spins opposed in all of the V–V pairs at 2.70 Å, half at 3.63 Å and all at 6.74 Å", "energy_meV_per_magnetic_atom": 8.1}, {"order": "spins opposed in none of the V–V pairs at 2.70 Å, half at 3.63 Å and all at 6.74 Å", "energy_meV_per_magnetic_atom": 11.0}, {"order": "spins opposed in none of the V–V pairs at 2.70 Å, all at 3.63 Å and none at 6.74 Å", "energy_meV_per_magnetic_atom": 18.3}]}, "measured": ["Measured on V2PO5 (C2/c): ordered moment 1.4 μB (single crystal, for V, 4 K, single-crystal neutron diffraction).", "Measured on V2PO5 (C2/c): ordered moment 1.2 μB (single crystal, for V, 4 K, single-crystal neutron diffraction).", "Measured on VP0.5O2.5 (alloy, C2/c): saturation moment per atom 0.0675 μB (2 K, magnetisation).", "Measured on VP0.5O2.5 (alloy, C2/c): saturation moment per atom 0.0775 μB (2 K, magnetisation)."], "structure": {"origin_choice": 2, "cell": {"a": 5.391, "c": 12.352}, "sites": [["V", "8c", 0, 0, 0], ["P", "4b", 0, 0.25, 0.375], ["O", "4a", 0, 0.75, 0.125], ["O", "16h", 0, 0.0114, 0.3074]], "relaxed_in": "r²SCAN", "starting_structure": "a calculated one from the Materials Project"}, "ground_state": {"method": "r²SCAN", "program": "dft", "energy_above_hull_meV_per_atom": 0}, "notes_on_the_results": {"notes": ["By their coarse meshes of k-points, the list's energies can be several meV off.", "This is the lowest state found from eight collinear starts. The list's distances and energies, per V, are from rougher runs with fewer k-points, on the structure relaxed from parallel spins. The list leaves out further states, from +18.4 up.", "It is a half-metal, with its gap in the minority spin."]}}